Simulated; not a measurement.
{"material": "amorphous As₂₅Se₆₀Te₁₅", "nominal_atomic_percent": {"As": 25.0, "Se": 60.0, "Te": 15.0}, "how_its_cells_were_made": "A learned potential (a NEP) cooled 6 melts of about 100 atoms (starting temperature 1200 K) at 0.7 K/ps, under 0.3 GPa, and another, PET-MAD, annealed them. VASP, in r²SCAN+rVV10 without spin, then relaxed each glass's atoms and volume at 0 K. The melts were cooled under a load, which was chosen to bring six trial glasses near their measured densities. So fast a quench leaves more disorder than a real glass has, and the composition may really crystallise or unmix.", "cell": "Number 4 of 6. One cell's values scatter about the glass's.", "atoms_in_the_cell": {"As": 26, "Se": 61, "Te": 15}, "structure": {"method": "A learned potential's quench, last relaxed in r²SCAN+rVV10 by our DFT code.", "cubic_cell_side_angstrom": 14.597, "positions_angstrom": {"As": [[4.13, 0.14, 0.39], [3.38, 3.33, 6.89], [13.82, 13.82, 13.88], [2.38, 2.62, 12.67], [5.33, 7.52, 0.75], [3.9, 1.72, 3.77], [9.29, 2.93, 12.03], [6.57, 8.7, 9.42], [12.68, 11.45, 8.26], [6.78, 2.23, 2.02], [8.68, 0.29, 9.87], [12.74, 7.2, 2.28], [11.87, 3.95, 2.88], [5.21, 12.03, 12.89], [2.85, 6.21, 13.52], [14.07, 4.32, 13.38], [1.87, 11.84, 12.32], [3.44, 12.65, 3.43], [1.03, 5.82, 6.46], [9.68, 5.92, 10.02], [13.94, 14.27, 6.32], [7.38, 9.01, 2.64], [9.09, 4.32, 0.61], [10.13, 11.62, 3.22], [12.12, 11.04, 0.2], [7.1, 12.13, 8.84]], "Se": [[4.76, 7.65, 13.05], [11.43, 7.31, 0.22], [11.78, 14.39, 7.49], [1.32, 7.3, 11.91], [11.04, 5.93, 3.81], [7.76, 7.53, 0.72], [13.85, 5.12, 1.93], [10.94, 6.9, 8.16], [10.32, 14.28, 12.67], [0.69, 4.92, 8.69], [0.5, 1.09, 7.9], [0.14, 8.17, 0.48], [10.55, 9.35, 0.92], [7.42, 2.13, 10.76], [0.34, 3.07, 11.43], [3.82, 4.5, 12.19], [5.4, 9.83, 1.53], [1.0, 14.08, 12.3], [4.91, 2.44, 0.5], [13.98, 13.14, 2.7], [7.36, 9.52, 11.58], [7.23, 14.35, 7.94], [7.82, 5.37, 8.55], [8.74, 1.91, 0.63], [14.0, 10.12, 9.86], [2.21, 8.7, 1.49], [4.27, 9.24, 10.0], [5.24, 2.59, 5.56], [3.48, 5.02, 2.48], [10.65, 11.01, 11.42], [12.18, 2.93, 14.14], [3.25, 11.66, 14.3], [12.1, 11.71, 4.65], [1.28, 3.44, 0.09], [11.98, 9.43, 5.31], [0.2, 0.24, 1.2], [7.86, 12.89, 11.01], [7.13, 4.63, 1.99], [14.2, 11.07, 1.57], [10.72, 0.51, 4.29], [3.47, 5.81, 6.54], [8.23, 4.89, 12.94], [13.03, 2.68, 4.77], [4.53, 3.57, 8.97], [6.29, 6.39, 10.04], [3.73, 12.72, 11.05], [5.06, 11.78, 4.98], [0.06, 12.06, 6.97], [9.6, 8.8, 11.57], [12.3, 7.04, 11.74], [12.41, 13.45, 9.54], [8.47, 7.89, 5.85], [8.92, 13.49, 4.11], [12.85, 10.56, 11.97], [9.25, 11.11, 8.25], [10.8, 3.77, 10.24], [5.93, 14.25, 13.49], [2.35, 14.57, 4.51], [10.76, 12.75, 1.14], [0.78, 8.22, 6.91], [5.27, 13.68, 2.26]], "Te": [[9.72, 3.05, 7.12], [2.92, 0.2, 7.72], [14.28, 8.57, 4.58], [2.34, 6.8, 9.65], [3.9, 1.27, 10.04], [6.3, 7.57, 4.57], [2.77, 7.25, 3.54], [12.35, 4.0, 6.77], [9.28, 2.61, 4.46], [3.44, 9.99, 5.9], [12.37, 1.01, 12.42], [1.87, 3.4, 3.64], [3.38, 11.09, 8.42], [8.58, 10.46, 5.91], [13.13, 7.25, 9.49]]}}, "density": {"method": "The volume that VASP's r²SCAN+rVV10 gave after the learned potential's quench.", "known_error": "It was about 4% under the measured density in 32 chalcogenide glasses and films.", "g_per_cm3": 4.63}, "thermal_conductivity": {"method": "Calculated by the harmonic theory of Allen and Feldman, in r²SCAN+rVV10 without spin, by our plane-wave PAW DFT code. That relaxed the cell's atoms again at its volume, to 0.003 eV/Å, and found its force constants by perturbation theory, at 300 eV and Γ. They were interpolated to 4×4×4 wavevectors, with the long-ranged forces of the Born charges. A mode's diffusivity sums its couplings to the others by the heat flux, and we gave that sum's delta function a Gaussian's standard deviation of 0.33 meV, which is four spacings of the lower half of the modes. The modes have Bose–Einstein statistics, and the structure is frozen at every temperature. Anharmonicity, the long free paths of sound waves, any electrons' heat and a film's interfaces are left out.", "known_error": "It usually reads low, and it failed its check on changes. For about 35 chalcogenide glasses and films at room temperature, it gave a median of about 0.75 of the measured value, and 0.6 to 1.15 for eight in ten. Most bulk selenides read about 0.7, as did Ge₂Sb₂Te₅, the best-measured film, while one laboratory's films and two Te-rich glasses mostly read high. It followed the changes among bulk Ge–Ga–Se glasses, but among like tellurides it did worse than assuming none. Other temperatures are unchecked, and many such glasses soften or crystallise below 600 K.", "at_300_k_w_per_m_k": 0.138, "along_x_y_and_z_at_300_k_w_per_m_k": [0.119, 0.156, 0.14], "by_temperature_w_per_m_k": {"100 K": 0.128, "150 K": 0.134, "200 K": 0.136, "250 K": 0.138, "300 K": 0.138, "400 K": 0.139, "500 K": 0.139, "600 K": 0.14}}, "dielectric_response": {"method": "Perturbation theory in r²SCAN+rVV10 by our DFT code, on one shifted k-point, with the ions' part from the harmonic modes at Γ. One soft mode can dominate that part in a cell.", "known_error": "These weren't checked against measurements, and defect levels in a quenched cell's gap can inflate them. In 99 chalcogenide cells the electronic constant was a median 6% above that of a method in VASP, and the static one 9%. In this cell, the program warned that the k-points may be too few for this response.", "electronic_dielectric_constant": 9.67, "static_dielectric_constant": 14.8, "mean_born_charges_e": {"As": 1.86, "Se": -0.95, "Te": 0.65}}, "run_times": ["r²SCAN+rVV10 relaxation, perturbation theory with a field and Allen–Feldman sums in our DFT code (102 atoms): 1,216 s on 16 vCPUs (AMD EPYC)."]}